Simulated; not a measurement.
{"formula": "BeP2O6", "space_group": "P2_1/c", "property": "effective masses", "method": {"name": "r²SCAN without spin–orbit coupling or phonons, as the bare bands' conductivity masses, averaged over each edge's carriers at 300 K", "program": "The DFT code and BoltzTraP2 26.3.1", "known_error": "We have no test on bands as narrow as its holes', whose masses depend strongly on the functional, and whose real carriers often hop as small polarons, while in our tests the electrons' masses of 12 semiconductors were 8% off HSE06's."}, "notes": ["A carrier's mass is the harmonic mean over directions.", "The distance to the next band is the least at one k-point, among the states within 0.1 eV of the edge.", "Coordinates of k are in the reciprocal axes of the conventional cell.", "The remaining notes are on the crystal's structure and ground state.", "The gap in r²SCAN is typically 20 to 30% too narrow, by our tests."], "structure": {"cell": {"a": 4.858, "b": 12.877, "c": 7.263, "beta": 113.15}, "sites": [["Be", "4e", 0.1371, 0.0668, 0.2629], ["P", "4e", 0.467, 0.65, 0.4198], ["P", "4e", 0.4798, 0.6314, 0.8301], ["O", "4e", 0.2238, 0.5717, 0.3399], ["O", "4e", 0.2396, 0.5522, 0.7671], ["O", "4e", 0.2447, 0.1139, 0.4871], ["O", "4e", 0.2687, 0.1381, 0.1325], ["O", "4e", 0.3229, 0.7377, 0.8508], ["O", "4e", 0.4095, 0.1564, 0.8435]], "relaxed_in": "r²SCAN", "starting_structure": "a measured one from the Crystallography Open Database"}, "values": {"electron_mass_mₑ": 0.57, "electron_masses_by_direction_mₑ": {"along b": 0.54, "at 4° from c": 0.56, "at 4° from the normal to the bc plane": 0.61}, "electron_density_of_states_mass_mₑ": 0.57, "effective_density_of_conduction_states_at_300_K_per_cm3": 1.1e+19, "conduction_bottom_at": "Γ", "distance_to_the_next_conduction_band_eV": 0.74, "hole_mass_mₑ": 14, "hole_masses_by_direction_mₑ": {"at 24° from [101]": 6.9, "along b": 29, "along [10−1]": 33}, "hole_density_of_states_mass_mₑ": 17, "effective_density_of_valence_states_at_300_K_per_cm3": 1.8e+21, "valence_top_at": "zone-boundary point k = (0, 0, 0.5)", "distance_to_the_next_valence_band_eV": 0.0}, "ground_state": {"method": "r²SCAN", "program": "dft", "energy_above_hull_meV_per_atom": 0, "magnetic_order": "none"}, "notes_on_the_results": {"notes": ["Two bands meet at the valence top, to within 5 meV."]}, "run_times": {"this_property": ["r²SCAN single point with band energies, 6 runs (36 atoms, 24 k-points): from 10 s (bands at 49 k-points) to 42 s (bands at 280 k-points) on 16 vCPUs, summing to 2.5 min.", "r²SCAN single point with band energies (36 atoms, 24 k-points, bands at 1 k-point): 17 s on 4 vCPUs (AMD EPYC).", "BoltzTraP2, band interpolation and Boltzmann transport (36 atoms, 10 bands, 550 irreducible k-points): 33 s on 4 vCPUs (AMD EPYC).", "Together these used 43 vCPU-minutes."]}}